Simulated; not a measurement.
{"formula": "Li6MgBr8", "space_group": "Fm-3m", "property": "spin–orbit splittings at the band edges", "method": {"name": "r²SCAN with spin–orbit coupling", "program": "dft", "known_error": "In our tests on 11 semiconductors with no atom heavier than tellurium, r²SCAN's split-off energies were typically 5% under the measured ones (in Carrier and Wei, arXiv:cond-mat/0403409), while its gaps are usually too narrow, and its spin splittings have had only one test against measurement (Sakano et al., arXiv:1205.3005)."}, "notes": ["The bands, and so the gap, were made self-consistent with spin–orbit coupling, with no atom moved.", "The crystal has an inversion, which with time reversal keeps every level twofold, so no band's spins are split.", "The remaining notes are on the crystal's structure and ground state.", "The gap of a halide in r²SCAN is typically 25 to 35% too narrow, by our tests."], "structure": {"cell": {"a": 10.98}, "sites": [["Li", "24d", 0, 0.25, 0.25], ["Mg", "4a", 0, 0, 0], ["Br", "8c", 0.25, 0.25, 0.25], ["Br", "24e", 0.2433, 0, 0]], "relaxed_in": "r²SCAN", "starting_structure": "a calculated one from the Materials Project"}, "values": {"r²SCAN_gap_without_the_coupling_eV": 5.57, "r²SCAN_gap_with_the_coupling_eV": 5.4, "valence_top_at": "Γ", "conduction_bottom_at": "Γ", "valence_spin_splitting_meV": 0, "valence_spin_splitting_coefficient_α_eV_Å": 0, "conduction_spin_splitting_meV": 0, "conduction_spin_splitting_coefficient_α_eV_Å": 0}, "ground_state": {"method": "r²SCAN", "program": "dft", "energy_above_hull_meV_per_atom": 4, "magnetic_order": "none"}, "notes_on_the_results": {"notes": ["Without the coupling, the valence edge at Γ is a threefold level. With it, the second pair of levels there lies under 1 meV lower than the first, and the third 295 meV lower. The closest fit to one threefold level has a split-off energy of 295 meV. That doesn't count as a value, since without the coupling another level lies only 278 meV beyond it, and may be among those pairs.", "Without the coupling, the conduction edge isn't a threefold level that lies clear of the other bands, so it gets no split-off energy."]}, "run_times": {"this_property": ["r²SCAN+SOC single point with band energies (15 atoms, 3×3×3 k-mesh, with a search for the band edges over many further k-points): 6 s on 16 vCPUs (AMD EPYC)."]}}